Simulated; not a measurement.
{"series": "the dangling bond left at site 102 in a stack of HfO₂/SiO₂ on Si(001), and in stacks of the same bonding, by the channel's share of Ge", "what_changes": "the channel's share of Ge", "about": "These values are gathered from the members' own records, and the series may have further members that aren't given here. A pair of members is compared in the methods that have both. The methods disagree on it if two put it in opposite orders, each by more than any stated margin, and it's otherwise too close to tell if one is within that margin. Signs are counted likewise. A percentage is null where the mean size is within the margin. Agreement between methods doesn't show that they're right.", "quantities": [{"quantity": "the level +1/0, in eV over the valence edge that each member names", "methods_and_checks": ["Plane-wave PAW DFT, with waves that fade out about a cutoff of 510 eV and end at 561, the one k-point (¼, ¼, ¼) and 0.01 eV of Gaussian smearing. The meta-GGA r²SCAN and the screened hybrid HSE06 each relaxed all the atoms, at a fixed lattice. Each cell is a periodic stack of 200 to 350 atoms or so, and a charge's images are corrected for in a model of layered dielectrics. Each charge has the lowest form that a search found near that site with the charge kept at the defect. Where a level lies outside the stack's gap, one of its charges is only metastable, and may lie several eV over a form that gives its carrier to the bands. A layer's band edges are calculated apart, in the same functional on a k-mesh, and lined up by the potential at its inner atoms. They are the bulk material's, and lack a thin layer's confinement, though a monolayer's are those of the lone sheet. A crystal's have r²SCAN's shift from spin–orbit coupling, which nothing else has, and a glass's lie in the tails of its bands. Against 10 measured levels of dangling bonds at Si and SiC under SiO₂, HSE06 was 0.58 eV off on average (28% of the gap). That failed our check, as it did no better between like cases than predicting no change. On Si its +1/0 levels were on average 0.31 eV too low (28%), and its 0/−1 levels 0.13 eV too high (12%). On SiC those of a C adatom over a second-layer C, which may not be the measured centre, were 2.01 eV too high (62%). Against 46 measured levels of main-group defects in bulk crystals, placed in the middle of such stacks' channels, HSE06 gave a value for 43, and was 0.13 eV off on average (7% of the gap). That missed our marks, but beat predicting no change between like cases. Against 24 measured levels of transition metals placed likewise, HSE06 was 0.18 eV off on average (13% of the gap). That passed our check. Against 9 measured levels in insulators, which are less surely assigned, HSE06 gave a value for 7, and was 0.54 eV off on average (8% of the insulator's calculated gap), mostly too low. That missed our marks, but beat predicting no change between like cases. Against 36 measured valence offsets at insulators, HSE06 was 0.73 eV off on average (36% of their size), mostly too low. That missed our marks, but beat predicting no change between like cases. HSE06's isotropic hyperfine couplings were a median of 22% from 9 measured ones. That missed our marks, but beat predicting no change between like cases."], "members": [{"member": "0%: a dangling bond on Si, backed by two Si and one O, 0.6 Å into the Si from interface 1, the upper (001) face of Si under SiO₂ (at H102), from the valence edge of Si", "HSE06": 0.4, "HISS": 0.5, "TASK": 0.17, "r²SCAN": 0.11}, {"member": "25%: a dangling bond on Si, backed by one Ge, one O and one Si, 0.6 Å into the Si₀.₇₅Ge₀.₂₅ from interface 1, the upper (001) face of Si₀.₇₅Ge₀.₂₅ under SiO₂ (at H102), from the valence edge of Si₀.₇₅Ge₀.₂₅", "HSE06": 0.27, "HISS": 0.34, "TASK": 0.04, "r²SCAN": 0.0}, {"member": "50%: a dangling bond on Si, backed by one Ge, one O and one Si, 0.6 Å into the Si₀.₅Ge₀.₅ from interface 1, the upper (001) face of Si₀.₅Ge₀.₅ under SiO₂ (at H102), from the valence edge of Si₀.₅Ge₀.₅", "HSE06": -0.01, "HISS": 0.05, "TASK": -0.22, "r²SCAN": -0.26}], "agreement": {"margin": 0.05, "HISS against HSE06": {"on_each_member's_sign": {"agree": 2, "disagree": 0, "too_close_to_tell": 1}, "on_each_pair's_order": {"agree": 3, "disagree": 0}, "mean_difference": 0.0767, "mean_absolute_difference_as_percent_of_the_mean_size": 33.8, "mean_absolute_difference_in_changes_between_members_as_percent_of_their_mean_size": 9.8}, "TASK against HSE06": {"on_each_member's_sign": {"agree": 1, "disagree": 0, "too_close_to_tell": 2}, "on_each_pair's_order": {"agree": 3, "disagree": 0}, "mean_difference": -0.223, "mean_absolute_difference_as_percent_of_the_mean_size": 98.5, "mean_absolute_difference_in_changes_between_members_as_percent_of_their_mean_size": 4.9}, "r²SCAN against HSE06": {"on_each_member's_sign": {"agree": 1, "disagree": 0, "too_close_to_tell": 2}, "on_each_pair's_order": {"agree": 3, "disagree": 0}, "mean_difference": -0.27, "mean_absolute_difference_as_percent_of_the_mean_size": 119.1, "mean_absolute_difference_in_changes_between_members_as_percent_of_their_mean_size": 9.8}}}, {"quantity": "the level 0/−1, in eV over the valence edge that each member names", "methods_and_checks": ["Plane-wave PAW DFT, with waves that fade out about a cutoff of 510 eV and end at 561, the one k-point (¼, ¼, ¼) and 0.01 eV of Gaussian smearing. The meta-GGA r²SCAN and the screened hybrid HSE06 each relaxed all the atoms, at a fixed lattice. Each cell is a periodic stack of 200 to 350 atoms or so, and a charge's images are corrected for in a model of layered dielectrics. Each charge has the lowest form that a search found near that site with the charge kept at the defect. Where a level lies outside the stack's gap, one of its charges is only metastable, and may lie several eV over a form that gives its carrier to the bands. A layer's band edges are calculated apart, in the same functional on a k-mesh, and lined up by the potential at its inner atoms. They are the bulk material's, and lack a thin layer's confinement, though a monolayer's are those of the lone sheet. A crystal's have r²SCAN's shift from spin–orbit coupling, which nothing else has, and a glass's lie in the tails of its bands. Against 10 measured levels of dangling bonds at Si and SiC under SiO₂, HSE06 was 0.58 eV off on average (28% of the gap). That failed our check, as it did no better between like cases than predicting no change. On Si its +1/0 levels were on average 0.31 eV too low (28%), and its 0/−1 levels 0.13 eV too high (12%). On SiC those of a C adatom over a second-layer C, which may not be the measured centre, were 2.01 eV too high (62%). Against 46 measured levels of main-group defects in bulk crystals, placed in the middle of such stacks' channels, HSE06 gave a value for 43, and was 0.13 eV off on average (7% of the gap). That missed our marks, but beat predicting no change between like cases. Against 24 measured levels of transition metals placed likewise, HSE06 was 0.18 eV off on average (13% of the gap). That passed our check. Against 9 measured levels in insulators, which are less surely assigned, HSE06 gave a value for 7, and was 0.54 eV off on average (8% of the insulator's calculated gap), mostly too low. That missed our marks, but beat predicting no change between like cases. Against 36 measured valence offsets at insulators, HSE06 was 0.73 eV off on average (36% of their size), mostly too low. That missed our marks, but beat predicting no change between like cases. HSE06's isotropic hyperfine couplings were a median of 22% from 9 measured ones. That missed our marks, but beat predicting no change between like cases."], "members": [{"member": "0%: a dangling bond on Si, backed by two Si and one O, 0.6 Å into the Si from interface 1, the upper (001) face of Si under SiO₂ (at H102), from the valence edge of Si", "HSE06": 1.35, "HISS": 1.69, "TASK": 1.27, "r²SCAN": 1.07}, {"member": "25%: a dangling bond on Si, backed by one Ge, one O and one Si, 0.6 Å into the Si₀.₇₅Ge₀.₂₅ from interface 1, the upper (001) face of Si₀.₇₅Ge₀.₂₅ under SiO₂ (at H102), from the valence edge of Si₀.₇₅Ge₀.₂₅", "HSE06": 1.13, "HISS": 1.44, "TASK": 1.08, "r²SCAN": 0.88}, {"member": "50%: a dangling bond on Si, backed by one Ge, one O and one Si, 0.6 Å into the Si₀.₅Ge₀.₅ from interface 1, the upper (001) face of Si₀.₅Ge₀.₅ under SiO₂ (at H102), from the valence edge of Si₀.₅Ge₀.₅", "HSE06": 0.83, "HISS": 1.13, "TASK": 0.8, "r²SCAN": 0.6}], "agreement": {"margin": 0.05, "HISS against HSE06": {"on_each_member's_sign": {"agree": 3, "disagree": 0}, "on_each_pair's_order": {"agree": 3, "disagree": 0}, "mean_difference": 0.317, "mean_absolute_difference_as_percent_of_the_mean_size": 28.7, "mean_absolute_difference_in_changes_between_members_as_percent_of_their_mean_size": 7.7}, "TASK against HSE06": {"on_each_member's_sign": {"agree": 3, "disagree": 0}, "on_each_pair's_order": {"agree": 3, "disagree": 0}, "mean_difference": -0.0533, "mean_absolute_difference_as_percent_of_the_mean_size": 4.8, "mean_absolute_difference_in_changes_between_members_as_percent_of_their_mean_size": 9.6}, "r²SCAN against HSE06": {"on_each_member's_sign": {"agree": 3, "disagree": 0}, "on_each_pair's_order": {"agree": 3, "disagree": 0}, "mean_difference": -0.253, "mean_absolute_difference_as_percent_of_the_mean_size": 23.0, "mean_absolute_difference_in_changes_between_members_as_percent_of_their_mean_size": 9.6}}}, {"quantity": "the formation energy of charge +1, in eV, from the site with its H, with atoms exchanged with their elements and the Fermi level at the valence edge that each member names", "methods_and_checks": ["Plane-wave PAW DFT, with waves that fade out about a cutoff of 510 eV and end at 561, the one k-point (¼, ¼, ¼) and 0.01 eV of Gaussian smearing. The meta-GGA r²SCAN and the screened hybrid HSE06 each relaxed all the atoms, at a fixed lattice. Each cell is a periodic stack of 200 to 350 atoms or so, and a charge's images are corrected for in a model of layered dielectrics. Each charge has the lowest form that a search found near that site with the charge kept at the defect. Where a level lies outside the stack's gap, one of its charges is only metastable, and may lie several eV over a form that gives its carrier to the bands. A layer's band edges are calculated apart, in the same functional on a k-mesh, and lined up by the potential at its inner atoms. They are the bulk material's, and lack a thin layer's confinement, though a monolayer's are those of the lone sheet. A crystal's have r²SCAN's shift from spin–orbit coupling, which nothing else has, and a glass's lie in the tails of its bands. Against 10 measured levels of dangling bonds at Si and SiC under SiO₂, HSE06 was 0.58 eV off on average (28% of the gap). That failed our check, as it did no better between like cases than predicting no change. On Si its +1/0 levels were on average 0.31 eV too low (28%), and its 0/−1 levels 0.13 eV too high (12%). On SiC those of a C adatom over a second-layer C, which may not be the measured centre, were 2.01 eV too high (62%). Against 46 measured levels of main-group defects in bulk crystals, placed in the middle of such stacks' channels, HSE06 gave a value for 43, and was 0.13 eV off on average (7% of the gap). That missed our marks, but beat predicting no change between like cases. Against 24 measured levels of transition metals placed likewise, HSE06 was 0.18 eV off on average (13% of the gap). That passed our check. Against 9 measured levels in insulators, which are less surely assigned, HSE06 gave a value for 7, and was 0.54 eV off on average (8% of the insulator's calculated gap), mostly too low. That missed our marks, but beat predicting no change between like cases. Against 36 measured valence offsets at insulators, HSE06 was 0.73 eV off on average (36% of their size), mostly too low. That missed our marks, but beat predicting no change between like cases. HSE06's isotropic hyperfine couplings were a median of 22% from 9 measured ones. That missed our marks, but beat predicting no change between like cases."], "members": [{"member": "0%: a dangling bond on Si, backed by two Si and one O, 0.6 Å into the Si from interface 1, the upper (001) face of Si under SiO₂ (at H102), from the valence edge of Si", "HSE06": 0.85, "HISS": 0.83, "r²SCAN": 1.1}, {"member": "25%: a dangling bond on Si, backed by one Ge, one O and one Si, 0.6 Å into the Si₀.₇₅Ge₀.₂₅ from interface 1, the upper (001) face of Si₀.₇₅Ge₀.₂₅ under SiO₂ (at H102), from the valence edge of Si₀.₇₅Ge₀.₂₅", "HSE06": 0.98, "HISS": 0.99, "r²SCAN": 1.21}, {"member": "50%: a dangling bond on Si, backed by one Ge, one O and one Si, 0.6 Å into the Si₀.₅Ge₀.₅ from interface 1, the upper (001) face of Si₀.₅Ge₀.₅ under SiO₂ (at H102), from the valence edge of Si₀.₅Ge₀.₅", "HSE06": 1.26, "HISS": 1.29, "r²SCAN": 1.48}], "agreement": {"margin": 0.05, "all methods": {"on_each_member's_sign": {"agree": 3, "disagree": 0}, "on_each_pair's_order": {"agree": 3, "disagree": 0}}, "HISS against HSE06": {"on_each_member's_sign": {"agree": 3, "disagree": 0}, "on_each_pair's_order": {"agree": 3, "disagree": 0}, "mean_difference": 0.00667, "mean_absolute_difference_as_percent_of_the_mean_size": 1.9, "mean_absolute_difference_in_changes_between_members_as_percent_of_their_mean_size": 12.2}, "r²SCAN against HSE06": {"on_each_member's_sign": {"agree": 3, "disagree": 0}, "on_each_pair's_order": {"agree": 3, "disagree": 0}, "mean_difference": 0.233, "mean_absolute_difference_as_percent_of_the_mean_size": 22.7, "mean_absolute_difference_in_changes_between_members_as_percent_of_their_mean_size": 7.3}}}, {"quantity": "the formation energy of charge 0, in eV, from the site with its H, with atoms exchanged with their elements", "methods_and_checks": ["Plane-wave PAW DFT, with waves that fade out about a cutoff of 510 eV and end at 561, the one k-point (¼, ¼, ¼) and 0.01 eV of Gaussian smearing. The meta-GGA r²SCAN and the screened hybrid HSE06 each relaxed all the atoms, at a fixed lattice. Each cell is a periodic stack of 200 to 350 atoms or so, and a charge's images are corrected for in a model of layered dielectrics. Each charge has the lowest form that a search found near that site with the charge kept at the defect. Where a level lies outside the stack's gap, one of its charges is only metastable, and may lie several eV over a form that gives its carrier to the bands. A layer's band edges are calculated apart, in the same functional on a k-mesh, and lined up by the potential at its inner atoms. They are the bulk material's, and lack a thin layer's confinement, though a monolayer's are those of the lone sheet. A crystal's have r²SCAN's shift from spin–orbit coupling, which nothing else has, and a glass's lie in the tails of its bands. Against 10 measured levels of dangling bonds at Si and SiC under SiO₂, HSE06 was 0.58 eV off on average (28% of the gap). That failed our check, as it did no better between like cases than predicting no change. On Si its +1/0 levels were on average 0.31 eV too low (28%), and its 0/−1 levels 0.13 eV too high (12%). On SiC those of a C adatom over a second-layer C, which may not be the measured centre, were 2.01 eV too high (62%). Against 46 measured levels of main-group defects in bulk crystals, placed in the middle of such stacks' channels, HSE06 gave a value for 43, and was 0.13 eV off on average (7% of the gap). That missed our marks, but beat predicting no change between like cases. Against 24 measured levels of transition metals placed likewise, HSE06 was 0.18 eV off on average (13% of the gap). That passed our check. Against 9 measured levels in insulators, which are less surely assigned, HSE06 gave a value for 7, and was 0.54 eV off on average (8% of the insulator's calculated gap), mostly too low. That missed our marks, but beat predicting no change between like cases. Against 36 measured valence offsets at insulators, HSE06 was 0.73 eV off on average (36% of their size), mostly too low. That missed our marks, but beat predicting no change between like cases. HSE06's isotropic hyperfine couplings were a median of 22% from 9 measured ones. That missed our marks, but beat predicting no change between like cases."], "members": [{"member": "0%: a dangling bond on Si, backed by two Si and one O, 0.6 Å into the Si from interface 1, the upper (001) face of Si under SiO₂ (at H102), from the valence edge of Si", "HSE06": 1.26, "HISS": 1.34, "r²SCAN": 1.22}, {"member": "25%: a dangling bond on Si, backed by one Ge, one O and one Si, 0.6 Å into the Si₀.₇₅Ge₀.₂₅ from interface 1, the upper (001) face of Si₀.₇₅Ge₀.₂₅ under SiO₂ (at H102), from the valence edge of Si₀.₇₅Ge₀.₂₅", "HSE06": 1.24, "HISS": 1.33, "r²SCAN": 1.21}, {"member": "50%: a dangling bond on Si, backed by one Ge, one O and one Si, 0.6 Å into the Si₀.₅Ge₀.₅ from interface 1, the upper (001) face of Si₀.₅Ge₀.₅ under SiO₂ (at H102), from the valence edge of Si₀.₅Ge₀.₅", "HSE06": 1.25, "HISS": 1.34, "r²SCAN": 1.22}], "agreement": {"margin": 0.05, "all methods": {"on_each_member's_sign": {"agree": 3, "disagree": 0}, "on_each_pair's_order": {"agree": 0, "disagree": 0, "too_close_to_tell": 3}}, "HISS against HSE06": {"on_each_member's_sign": {"agree": 3, "disagree": 0}, "on_each_pair's_order": {"agree": 0, "disagree": 0, "too_close_to_tell": 3}, "mean_difference": 0.0867, "mean_absolute_difference_as_percent_of_the_mean_size": 6.9, "mean_absolute_difference_in_changes_between_members_as_percent_of_their_mean_size": null}, "r²SCAN against HSE06": {"on_each_member's_sign": {"agree": 3, "disagree": 0}, "on_each_pair's_order": {"agree": 0, "disagree": 0, "too_close_to_tell": 3}, "mean_difference": -0.0333, "mean_absolute_difference_as_percent_of_the_mean_size": 2.7, "mean_absolute_difference_in_changes_between_members_as_percent_of_their_mean_size": null}}}, {"quantity": "the formation energy of charge −1, in eV, from the site with its H, with atoms exchanged with their elements and the Fermi level at the valence edge that each member names", "methods_and_checks": ["Plane-wave PAW DFT, with waves that fade out about a cutoff of 510 eV and end at 561, the one k-point (¼, ¼, ¼) and 0.01 eV of Gaussian smearing. The meta-GGA r²SCAN and the screened hybrid HSE06 each relaxed all the atoms, at a fixed lattice. Each cell is a periodic stack of 200 to 350 atoms or so, and a charge's images are corrected for in a model of layered dielectrics. Each charge has the lowest form that a search found near that site with the charge kept at the defect. Where a level lies outside the stack's gap, one of its charges is only metastable, and may lie several eV over a form that gives its carrier to the bands. A layer's band edges are calculated apart, in the same functional on a k-mesh, and lined up by the potential at its inner atoms. They are the bulk material's, and lack a thin layer's confinement, though a monolayer's are those of the lone sheet. A crystal's have r²SCAN's shift from spin–orbit coupling, which nothing else has, and a glass's lie in the tails of its bands. Against 10 measured levels of dangling bonds at Si and SiC under SiO₂, HSE06 was 0.58 eV off on average (28% of the gap). That failed our check, as it did no better between like cases than predicting no change. On Si its +1/0 levels were on average 0.31 eV too low (28%), and its 0/−1 levels 0.13 eV too high (12%). On SiC those of a C adatom over a second-layer C, which may not be the measured centre, were 2.01 eV too high (62%). Against 46 measured levels of main-group defects in bulk crystals, placed in the middle of such stacks' channels, HSE06 gave a value for 43, and was 0.13 eV off on average (7% of the gap). That missed our marks, but beat predicting no change between like cases. Against 24 measured levels of transition metals placed likewise, HSE06 was 0.18 eV off on average (13% of the gap). That passed our check. Against 9 measured levels in insulators, which are less surely assigned, HSE06 gave a value for 7, and was 0.54 eV off on average (8% of the insulator's calculated gap), mostly too low. That missed our marks, but beat predicting no change between like cases. Against 36 measured valence offsets at insulators, HSE06 was 0.73 eV off on average (36% of their size), mostly too low. That missed our marks, but beat predicting no change between like cases. HSE06's isotropic hyperfine couplings were a median of 22% from 9 measured ones. That missed our marks, but beat predicting no change between like cases."], "members": [{"member": "0%: a dangling bond on Si, backed by two Si and one O, 0.6 Å into the Si from interface 1, the upper (001) face of Si under SiO₂ (at H102), from the valence edge of Si", "HSE06": 2.61, "HISS": 3.02, "r²SCAN": 2.29}, {"member": "25%: a dangling bond on Si, backed by one Ge, one O and one Si, 0.6 Å into the Si₀.₇₅Ge₀.₂₅ from interface 1, the upper (001) face of Si₀.₇₅Ge₀.₂₅ under SiO₂ (at H102), from the valence edge of Si₀.₇₅Ge₀.₂₅", "HSE06": 2.38, "HISS": 2.78, "r²SCAN": 2.09}, {"member": "50%: a dangling bond on Si, backed by one Ge, one O and one Si, 0.6 Å into the Si₀.₅Ge₀.₅ from interface 1, the upper (001) face of Si₀.₅Ge₀.₅ under SiO₂ (at H102), from the valence edge of Si₀.₅Ge₀.₅", "HSE06": 2.08, "HISS": 2.47, "r²SCAN": 1.81}], "agreement": {"margin": 0.05, "all methods": {"on_each_member's_sign": {"agree": 3, "disagree": 0}, "on_each_pair's_order": {"agree": 3, "disagree": 0}}, "HISS against HSE06": {"on_each_member's_sign": {"agree": 3, "disagree": 0}, "on_each_pair's_order": {"agree": 3, "disagree": 0}, "mean_difference": 0.4, "mean_absolute_difference_as_percent_of_the_mean_size": 17.0, "mean_absolute_difference_in_changes_between_members_as_percent_of_their_mean_size": 3.8}, "r²SCAN against HSE06": {"on_each_member's_sign": {"agree": 3, "disagree": 0}, "on_each_pair's_order": {"agree": 3, "disagree": 0}, "mean_difference": -0.293, "mean_absolute_difference_as_percent_of_the_mean_size": 12.4, "mean_absolute_difference_in_changes_between_members_as_percent_of_their_mean_size": 9.4}}}]}